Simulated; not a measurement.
{"formula": "NaBr11", "space_group": "P-1", "property": "electric field gradients and quadrupole couplings", "method": {"name": "r²SCAN+rVV10", "program": "dft", "known_error": "In our tests on 74 crystals, 83 quadrupole couplings of various elements lay typically 10% from the measured ones, and within 25% four times in five, though small ones can be far off."}, "notes": ["The gradients are for atoms at rest. Vzz is the tensor's principal value of largest size. A coupling is the size of eQVzz/h, for the isotope's tabulated quadrupole moment Q (Stone, IAEA, INDC(NDS)-0833, 2021). A site's number counts its element's sites in the structure's order.", "The remaining notes are on the crystal's structure and ground state.", "The gap of a halide in r²SCAN+rVV10 is typically 25 to 35% too narrow, by our tests."], "structure": {"cell": {"a": 6.993, "b": 7.003, "c": 8.521, "alpha": 72.12, "beta": 74.46, "gamma": 78.12}, "sites": [["Na", "1a", 0, 0, 0], ["Br", "1h", 0.5, 0.5, 0.5], ["Br", "2i", 0.0432, 0.7527, 0.3322], ["Br", "2i", 0.0706, 0.6298, 0.8822], ["Br", "2i", 0.2446, 0.9814, 0.6055], ["Br", "2i", 0.3499, 0.487, 0.2632], ["Br", "2i", 0.4409, 0.9963, 0.8824]], "relaxed_in": "r²SCAN+rVV10", "starting_structure": "a guess, made by putting other elements into another crystal's structure, and relaxing or resizing it with learned potentials"}, "values": {"sites": {"Na": {"Vzz_1e21_V_per_m2": -0.27, "asymmetry": 0.37, "isotope": "23Na", "quadrupole_coupling_size_MHz": 0.69, "highest_NQR_line_MHz": 0.353}, "Br1": {"Vzz_1e21_V_per_m2": 115, "asymmetry": 0.06, "Vzz_axis": "towards a neighbouring Br", "isotope": "79Br", "quadrupole_coupling_size_MHz": 855, "highest_NQR_line_MHz": 428}, "Br2": {"Vzz_1e21_V_per_m2": 108, "asymmetry": 0.08, "Vzz_axis": "towards a neighbouring Br", "isotope": "79Br", "quadrupole_coupling_size_MHz": 810, "highest_NQR_line_MHz": 405}, "Br3": {"Vzz_1e21_V_per_m2": 94.9, "asymmetry": 0.06, "Vzz_axis": "towards a neighbouring Br", "isotope": "79Br", "quadrupole_coupling_size_MHz": 708, "highest_NQR_line_MHz": 354}, "Br4": {"Vzz_1e21_V_per_m2": 49.9, "asymmetry": 0.11, "Vzz_axis": "towards a neighbouring Br", "isotope": "79Br", "quadrupole_coupling_size_MHz": 373, "highest_NQR_line_MHz": 187}, "Br5": {"Vzz_1e21_V_per_m2": -53.3, "asymmetry": 0.26, "Vzz_axis": "at 90° to its shortest bond (to Br)", "isotope": "79Br", "quadrupole_coupling_size_MHz": 397, "highest_NQR_line_MHz": 201}, "Br6": {"Vzz_1e21_V_per_m2": 96.6, "asymmetry": 0.09, "Vzz_axis": "towards a neighbouring Br", "isotope": "79Br", "quadrupole_coupling_size_MHz": 721, "highest_NQR_line_MHz": 361}}}, "ground_state": {"method": "r²SCAN+rVV10", "program": "dft", "energy_above_hull_meV_per_atom": 8, "magnetic_order": "none"}, "notes_on_the_results": {"notes": ["By Löwdin's projections, Br1's p orbital along the axis of Vzz holds 1.04 electrons, and the two across it 1.97 each on average; Br2's p orbital along the axis of Vzz holds 1.07 electrons, and the two across it 1.97 each on average; Br6's p orbital along the axis of Vzz holds 1.14 electrons, and the two across it 1.97 each on average. These counts move charge from anions to cations, so they compare only between sites with like neighbours, and to about 0.03 electron. In our tests such counts followed large changes of a gradient, but not always those of about 10%.", "The remaining notes are on the crystal's structure and ground state.", "The crystal's relaxation began in space group P1 with 12 atoms in the primitive cell, and ended within 0.03 Å of the higher symmetry of space group P-1."]}, "run_times": {"this_property": ["r²SCAN+rVV10 single point with electric field gradients (12 atoms, 120 k-points): 21 s on 16 vCPUs (Intel Xeon).", "r²SCAN+rVV10 single point (12 atoms, 120 k-points): 18 s on 16 vCPUs (AMD EPYC).", "Together these used 10 vCPU-minutes."]}}